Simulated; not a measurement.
{"formula": "PbTe", "space_group": "Fm-3m", "property": "point defect", "of": {"defect": "Sb on Te's site"}, "method": {"name": "r²SCAN+rVV10 supercell at one k-point, searched from several starting structures in PBEsol, corrected for its size, and set against HSE06's band edges", "program": "VASP 6.6.1, with our DFT code for the band edges and the permittivity, and pydefect 0.10.1 for the correction", "known_error": "Twenty-four acceptors' levels were 0.26 eV from measured ones on average, and mostly too deep; formation energies were 0.5 eV off for Schottky and Frenkel pairs, nearly all in halides, and a like calculation of neutral oxygen vacancies was 0.8 eV off."}, "notes": ["Charges from +1 to −1 were calculated, in a supercell of 54 atoms whose images lie 13.8 Å apart. There, at one mean-value k-point, away from Γ, VASP relaxed nine defect structures with PBEsol, and then, with r²SCAN+rVV10, the best at each charge that the defect held. A relaxation stops, often at its first step in the second functional, once it is predicted to gain under 4 meV more in the first or 8 meV in the second, and that gain is counted. One that runs out of steps may have up to 50 meV left. The size correction (after Kumagai and Oba) uses a static permittivity of over 200.", "Only the nearest neighbours are listed, so longer bonds may be left out.", "The remaining notes are on the crystal's structure and ground state.", "The ground state's two gaps alone don't show whether spin–orbit coupling has inverted the bands.", "Without spin–orbit coupling, the gap in r²SCAN+rVV10 of a compound of Pb, Bi or Po can be far wider than the real one, as it is in PbTe and Bi₂Te₃.", "With spin–orbit coupling a gap in r²SCAN+rVV10 is usually too narrow, unless the bands are inverted, so it needn't be nearer the real one than the gap without."], "caution": "The crystal's structure or ground state is in some doubt; see the notes after the results.", "values": {"host_band_gap_eV": 1.15, "stable_charges": [0, -1], "transition_levels": [{"charges": "0/-1", "above_valence_band_eV": 0.0, "below_conduction_band_eV": 1.15, "kind": "shallow acceptor"}], "formation_energy_with_fermi_level_at_valence_band_top_eV": {"+1": 1.1, "0": 0.7, "-1": 0.7}, "formation_energy_with_fermi_level_in_mid_gap_eV": 0.13, "growth_for_these_energies": {"favours_the_defect": "most", "chemical_potentials_from_elements_at_0_K_eV": {"Sb": 0.0, "Te": -0.91}, "in_equilibrium_with": ["elemental Sb", "solid Pb₃Sb₂ from Alexandria"]}}, "structure": {"cell": {"a": 6.491}, "sites": [["Pb", "4a", 0, 0, 0], ["Te", "4b", 0.5, 0.5, 0.5]], "relaxed_in": "r²SCAN+rVV10", "starting_structure": "a calculated one from the Materials Project"}, "ground_state": {"method": "r²SCAN+rVV10", "program": "our DFT code", "energy_above_hull_meV_per_atom": 0, "magnetic_order": "none"}, "notes_on_the_results": {"notes": ["Aligned by the mean electrostatic potential, HSE06's valence-band top lies 0.13 eV below r²SCAN+rVV10's, and its conduction-band bottom 0.01 eV above r²SCAN+rVV10's, whose gap is 1.02 eV with the supercell's settings. These values leave out spin–orbit coupling, which narrows the ground state's gap by 0.93 eV. Unless it is said below, a deep level stays put while those edges move, so its depth changes by that edge's shift.", "The level (0/−1) is shallow: no deeper state of its hole was found by a search that began in PBEsol, and a hydrogen-like model with a calculated band mass of 0.15 free-electron masses binds it by under 0.01 eV. No positive state was found to be stable in the gap (though the crossing (+1/−1) lies only 0.20 eV inside the valence band).", "At a charge of −1, it has 6 Pb at 3.14 Å, where Te had 6 Pb at 3.25 Å.", "At a charge of +1 it or the atoms near it can rearrange, but the best such structure that was found misses being stable by 0.40 eV where it comes nearest: it has 1 Te at 2.98 Å and 4 Pb at 3.14 to 3.23 Å, where Te had 6 Pb at 3.25 Å (of which 2 Pb are now 3.66 to 3.89 Å away), and lies 0.8 Å off the site, and one Te atom has moved 0.9 Å towards the defect's site.", "With the Fermi level less than 0.45 eV below the conduction-band bottom its energy is below zero, so it would form until it had pushed the Fermi level back.", "The remaining notes are on the crystal's structure and ground state.", "The crystal's relaxation moved far from the starting structure.", "The crystal's relaxation began in space group Pnma with 8 atoms in the primitive cell, and ended within 0.03 Å of the higher symmetry of space group Fm-3m."]}, "run_times": {"this_property": ["Our DFT code, r²SCAN single point, 2 runs (2 atoms): 3 s (8×8×8 k-mesh) and 6 s (5×5×5 k-mesh) on 4 vCPUs (Intel Xeon).", "Our DFT code, r²SCAN single point with band energies, 3 runs (2 atoms): from 3 s (5×5×5 k-mesh, bands at 47 k-points) to 6 s (5×5×5 k-mesh, bands at 13 k-points) on 4 vCPUs, summing to 13 s.", "Our DFT code, HSE06 single point with band energies (2 atoms, 6×6×6 k-mesh, bands at 1 k-point): 8 s on 16 vCPUs (AMD EPYC).", "Our DFT code, r²SCAN DFPT Γ-point phonons, permittivity and Born charges with their ground state (2 atoms, 7×7×7 k-mesh, 11×11×11 k-mesh for the density and further k-points of its own for the field's response): 46 s on 4 vCPUs (AMD EPYC).", "Our DFT code, r²SCAN DFPT Γ-point phonons with their ground state (2 atoms, 11×11×11 k-mesh): 12 s on 4 vCPUs (AMD EPYC).", "pydefect, finite-size charge corrections, 8 runs: 2 to 3 s each on 4 vCPUs (AMD EPYC), summing to 23 s.", "Its runs, timed or not, include those on the perfect crystal, and any on an element, but not those behind its hull of competing phases."]}}